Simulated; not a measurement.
{"step": "Si2H6* → SiH3SiH2* + H*", "covered_by": "N(CH3)2*, 5 in the cell, or 4.0 a nm²", "face": "tetragonal WSi₂(112)", "about": "Part of a network of reactions for the thermal atomic layer deposition of WSi2 on itself. The slab was cut from the crystal at rev-vdW-DF2's lattice (a = 3.226, c = 7.858 Å), and is 8.4 Å thick, with its lowest 57% of atoms held and Si outermost. In rev-vdW-DF2 it had the lowest surface energy of 19 endings of 9 low-index faces that aren't polar, each in its smallest cell, at chemical potentials midway between those of the film's equilibria with its two neighbouring solids. In rev-vdW-DF2's tests of this slab with Cl, CO and an adatom, a finer k-mesh than the energies' moved an energy of adsorption by up to 0.005 eV (0.3%), a wider cell (where the site was the same) by 0.04 eV (2.4%), and more held layers by 0.09 eV (5.5%), where the percentages are of those energies' mean size. Its outer atoms shift off their symmetric places, in patterns that lie within 0.02 eV a cell of one another. The film is taken to be this form of the crystal, though it may grow in another, or be amorphous.", "method": "Plane-wave PAW DFT in our DFT code. rev-vdW-DF2 made the structures and vibrations, from starts that learned potentials proposed, and r²SCAN+rVV10, optB88-vdW and RPBE are single points on those structures. optB88-vdW is close kin to rev-vdW-DF2, so their agreement shows little. RPBE has no dispersion, so it binds large fragments too weakly, to the slab and to each other. A star marks what is adsorbed. Energies are electronic, with no zero-point energy unless they say so. PET-MAD ran with D3 dispersion. The slab is W24Si60, with its lowest 48 atoms held, in a cell of 1.24 nm² by 27.5 Å, with a dipole correction. Its k-mesh is 2×2 shifted for structures and 3×3 for energies, which are extrapolated from a Gaussian smearing of 0.2 eV. Each energy had a search for lower electronic states. rev-vdW-DF2's also tested for a magnet, and the other methods have spin only where it found one. In a bond or a structure the slab's atoms are marked (s) and the layer's (l), and z is from the slab's highest atom under the layer alone. Atoms count as bonded within 1.22 times the sum of their covalent radii plus 0.1 Å, and hollows of different stacking aren't told apart. Wavenumbers are with the slab held still, so by the reduced mass the stretch of a bond to one of its atoms is too low, by up to about half where that atom is much the lighter. The layer is held still too, so the stretch of a heavy atom's bond to one of its light atoms can be several times too low. The layer's copies are spectators, and whatever the equation names is added to them. Every structure has that same count, which stay whole on the slab but are arranged anew, and its energy is taken against the layer alone, as its own search arranged it, which needn't be the lowest way. What is added can squeeze the spectators into the rest of a small cell, which can cost more than on a wide face at this coverage. Only a metal atom that is added, bare or in a complex, may bond to spectators, and not if one of its ligands is their like. Any other bond to one counts as another species, and so as another step. Whether such a layer would form, or last at a process's temperature, isn't tested here. Each reactant and product is at its lowest found, in a cell of its own with the whole layer. But Si2H6* was sought by landing the free molecule, so a lower form may lie behind a barrier. A path may pass through such a form, and the values still count from the given one.", "the_layer_alone_in_rev-vdW-DF2": {"copies_by_their_bonds": {"N to 1 Si": 5}}, "search": "The learned potential PET-MAD began 18 scans and 40 guesses with the bonds half made, tried tops in 96 further arrangements of the spectators, and refined the lowest. DFT tried 3 of its lowest paths, and a lower one may exist. Moves between sites, of the spectators too, are taken to be faster than the step.", "known_errors": ["Against 15 barriers of small molecules on Ru, Rh, Ir and NiAl, derived from measurements (three are those of functionals that match molecular beams, one of them RPBE), the mean absolute error was 0.41 eV (46% of the mean size) in rev-vdW-DF2, 0.50 (55%) in r²SCAN+rVV10, 0.35 (39%) in optB88-vdW and 0.16 (18%) in RPBE. On average rev-vdW-DF2 put the 7 from the gas 0.56 eV (77%) too low, the 5 splittings on the surface 0.29 eV (31%) too low and the 3 recombinations 0.28 eV (22%) too high. In rev-vdW-DF2, 29 differences between them of over 0.2 eV (0.87 on average) were 58% off, and 86% had the right sign. So rev-vdW-DF2 missed our pass mark (0.2 eV and 25%, with differences under 50% off and 85% right in sign). RPBE met it. Trends between faces are barely tested. No measured case had a halogen, a precursor or a large ligand, or was on Mo or a silicide.", "That check is of clean faces. Among spectators only two values were checked, water's binding among O on Ru and CO's barrier to burning among O on Rh (with 0.44 of a layer, against the measured 0.5), and the mean absolute error was 0.18 eV (20% of the mean size) in rev-vdW-DF2, 0.33 (37%) in r²SCAN+rVV10, 0.18 (21%) in optB88-vdW and 0.27 (30%) in RPBE. These are too few for a pass.", "A lower arrangement may exist. A fragment that is no step's reactant has seldom had such a start.", "Of 161 random states and tops on covered faces, a search twice as long from another seed found one lower by over 0.1 eV for 29 (18%), by 1.12 eV at most, and only a higher one for 25. It found one for 1 of the 2 that had none.", "In 14 random cases with no spin in the narrower cells, VASP's r²SCAN+rVV10 gave the saddles' heights over their two ends within 0.008 eV of this program's on average (1.0% of their mean size), and 0.04 eV at worst."], "outcome": "The top is a saddle that was converged on DFT's forces, with a negative curvature along its mode. DFT relaxations from its two sides gave the structures before and after it. Those could stop at 0.05 eV/Å, so either may be a shelf and no true minimum.", "top_above_the_reactants_eV": {"covered": {"rev-vdW-DF2": 0.65, "r²SCAN+rVV10": 0.62, "optB88-vdW": 0.73, "RPBE": 1.36, "range": "0.74 eV, 88% of their mean size (0.11 eV without RPBE)"}, "clean": {"rev-vdW-DF2": 0.28, "r²SCAN+rVV10": 0.3, "optB88-vdW": 0.38, "RPBE": 0.4}}, "top_above_the_free_molecule_eV": {"covered": {"rev-vdW-DF2": 0.31, "r²SCAN+rVV10": 0.27, "optB88-vdW": 0.27, "RPBE": 1.59, "range": "1.32 eV, 216% of their mean size (0.04 eV without RPBE)", "signs": "agree"}, "clean": {"rev-vdW-DF2": -0.11, "r²SCAN+rVV10": -0.08, "optB88-vdW": -0.09, "RPBE": 0.61}}, "top_above_the_products_eV": {"covered": {"rev-vdW-DF2": 1.34, "r²SCAN+rVV10": 1.42, "optB88-vdW": 1.41, "RPBE": 1.41, "range": "0.08 eV, 6% of their mean size (0.08 eV without RPBE)"}, "clean": {"rev-vdW-DF2": 1.53, "r²SCAN+rVV10": 1.74, "optB88-vdW": 1.6, "RPBE": 1.66}}, "reaction_energy_eV": {"covered": {"rev-vdW-DF2": -0.69, "r²SCAN+rVV10": -0.8, "optB88-vdW": -0.68, "RPBE": -0.05, "range": "0.75 eV, 135% of their mean size (0.12 eV without RPBE)", "signs": "agree"}, "clean": {"rev-vdW-DF2": -1.25, "r²SCAN+rVV10": -1.44, "optB88-vdW": -1.22, "RPBE": -1.25}}, "rise_of_the_top_from_the_clean_face_eV": {"rev-vdW-DF2": 0.42, "r²SCAN+rVV10": 0.35, "optB88-vdW": 0.35, "RPBE": 0.98, "range": "0.63 eV, 120% of their mean size (0.07 eV without RPBE)", "signs": "agree"}, "rates": {"about": "By transition-state theory, at kT/h over the highest in free energy of the top and the two sides, with no tunnelling, diffusion or count of equivalent paths. Where two fragments meet, a constant is per site, and is to be multiplied by both coverages. The adsorbate's atoms vibrate harmonically on a rigid slab, with imaginary modes and those under 50 cm⁻¹ raised to that, which understates the entropy of what is loosely bound. They leave out the layer's own vibrations and the entropy of its arrangements.", "°C": [200, 300, 400], "forward": {"rev-vdW-DF2_zero_point_change_to_the_top_eV": -0.06, "rev-vdW-DF2_prefactor_over_the_top_at_300_°C_per_s": "1.8e+11", "log10_rate_constant_per_s": {"rev-vdW-DF2": [5.0, 6.1, 6.8], "r²SCAN+rVV10": [5.3, 6.3, 7.1], "optB88-vdW": [4.1, 5.4, 6.3], "RPBE": [-2.6, -0.2, 1.5], "range": [7.9, 6.5, 5.6], "range_without_RPBE": [1.2, 0.9, 0.8]}}, "backward": {"rev-vdW-DF2_zero_point_change_to_the_top_eV": -0.06, "rev-vdW-DF2_prefactor_over_the_top_at_300_°C_per_s": "6.8e+12", "log10_rate_constant_per_s": {"rev-vdW-DF2": [-0.8, 1.6, 3.3], "r²SCAN+rVV10": [-1.7, 0.9, 2.7], "optB88-vdW": [-1.6, 1.0, 2.8], "RPBE": [-1.5, 1.0, 2.8], "range": [0.9, 0.7, 0.6], "range_without_RPBE": [0.9, 0.7, 0.6]}}, "from_the_gas": {"about": "Of an ideal gas that is trapped at every collision, and then either leaves or takes this step, on 15 sites a nm². It assumes a free way to where the path begins, which may be a ready hole in the layer, so the real chance may be orders of magnitude lower.", "collisions_per_site_and_s_at_10_Pa": [10000.0, 9300.0, 8600.0], "log10_chance_per_collision_if_the_way_in_is_free": {"rev-vdW-DF2": [-7.3, -6.6, -6.1], "r²SCAN+rVV10": [-6.8, -6.2, -5.8], "optB88-vdW": [-6.8, -6.2, -5.7], "RPBE": [-20.8, -17.8, -15.6], "range": [14.0, 11.6, 9.9], "range_without_RPBE": [0.5, 0.4, 0.4]}}}, "in_rev-vdW-DF2": {"apart": {"Si2H6*": "it lies clear of the slab", "H*": "H to 1 Si", "SiH3SiH2*": "Si to 1 Si"}, "along_the_path": {"before": {"eV_against_the_top_on_the_structures_mesh": -0.47, "parting_Si1–H4_Å": 1.5, "bonded": "no bond to the slab"}, "top": {"eV_against_the_top_on_the_structures_mesh": 0.0, "parting_Si1–H4_Å": 1.77, "bonded": "Si to 1 Si; H to 1 Si"}, "after": {"eV_against_the_top_on_the_structures_mesh": -0.23, "parting_Si1–H4_Å": 2.72, "bonded": "Si to 1 Si; H to 1 Si"}}, "at_the_top": {"bonds_to_the_slab_Å": {"Si1–Si(s)": [2.85], "H4–Si(s)": [1.64]}, "own_bonds_Å": {"Si1–H2": 1.5, "Si1–H3": 1.5, "Si1–H4": 1.77, "Si1–Si5": 2.38, "Si5–H6": 1.5, "Si5–H7": 1.5, "Si5–H8": 1.5}, "bader_charge_e": -0.4, "bader_charges_e": {"Si1": 1.61, "H2": -0.63, "H3": -0.62, "H4": -0.62, "Si5": 1.82, "H6": -0.65, "H7": -0.65, "H8": -0.65}, "work_function_eV": {"the_layer_alone": 3.69, "with_it": 3.94}, "wavenumbers_cm-1": "145i 65 79 129 156 170 286 384 417 452 513 646 676 772 832 857 909 921 1386 2101 2109 2125 2129 2141", "to_the_nearest_spectators_Å": ["H3–H(l) 1.95", "Si1–H(l) 2.92", "Si1–H(l) 3.07"], "structure_Å": "Si1 0.00 0.00 2.03; H2 0.63 1.30 1.65; H3 -1.43 0.21 2.43; H4 1.11 -1.22 1.40; Si5 0.92 -0.62 4.13; H6 2.28 -1.24 4.02; H7 0.04 -1.60 4.83; H8 1.04 0.58 5.02; Si(s) -1.11 -0.62 -0.52; Si(s) 1.53 -1.42 -0.17; H(l) -3.22 -0.38 1.94; H(l) 2.79 0.85 1.89; H(l) -1.32 -2.62 2.92"}}, "notes": ["In RPBE the reactant lies above the free molecule at this structure, so barriers and rates from that state mean little there."], "run_times": ["a search for a fragment's layers with the learned potential PET-MAD (165 atoms): 5,395 s on 16 vCPUs (AMD EPYC).", "anneals by molecular dynamics, and relaxations with a learned potential, and not DFT (129 atoms): 86 s on one shared H100.", "relaxations with a learned potential, and not DFT (129 atoms): 1 s on one shared H100.", "rev-vdW-DF2 relaxation of a slab in our DFT code, 5 runs (129 atoms): 134 to 363 s each on 16 vCPUs (AMD EPYC).", "rev-vdW-DF2 single point on a slab in our DFT code, with a search for lower electronic states, 4 runs (129 to 137 atoms): 40 to 809 s each on 16 vCPUs (AMD EPYC, Intel Xeon).", "a search for a fragment's poses with the learned potential PET-MAD (92 atoms): 310 s on 16 vCPUs (AMD EPYC).", "a search for a step's saddles with the learned potential PET-MAD, 2 runs (92 to 137 atoms): 1,399 to 2,844 s each on 16 vCPUs (AMD EPYC).", "a search for a fragment's poses among spectators with the learned potential PET-MAD (137 atoms): 617 s on 16 vCPUs (AMD EPYC).", "rev-vdW-DF2 search for a saddle and its ends in our DFT code, with the learned potential PET-MAD choosing the steps (137 atoms): 1,566 s on 16 vCPUs (Intel Xeon).", "r²SCAN+rVV10 single point on a slab in our DFT code, with a search for lower electronic states, 2 runs (129 to 137 atoms): 128 to 197 s each on 16 vCPUs (AMD EPYC).", "optB88-vdW single point on a slab in our DFT code, with a search for lower electronic states, 2 runs (129 to 137 atoms): 48 to 52 s each on 16 vCPUs (AMD EPYC).", "RPBE single point on a slab in our DFT code, with a search for lower electronic states, 2 runs (129 to 137 atoms): 35 to 36 s each on 16 vCPUs (AMD EPYC).", "rev-vdW-DF2 force constants of an adsorbate by finite differences in our DFT code, 2 runs (137 atoms): 349 to 453 s each on 16 vCPUs (AMD EPYC)."]}